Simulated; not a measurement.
{"formula": "Cs4PtH6", "space_group": "Im-3m", "property": "orbital make-up of the electronic states", "method": {"name": "r²SCAN+rVV10, with Löwdin's projections of the states", "program": "our DFT code", "known_error": "In our tests on 61 crystals, our DFT code and VASP agreed within 0.05 eV on a centre and 1 point on a share nine times in ten, but another choice of orbitals often changes a share by 10 to 60% of itself, and typically moves a centre by 0.1 eV, or by 0.3 for an early metal's d and 0.7 for a metal's p."}, "notes": ["Our DFT code projects the states on free atoms' orbitals, made orthogonal by Löwdin's method, and our own script averages over energy, so counts and shares are approximate.", "A shell's centre is the mean energy of the middle 80% of its filled states, over all its element's atoms, and its marks are the means around their 10% and 90% points. Its count includes its share of the bonds, so a formally empty shell has one too.", "Energies are from the Fermi level, and states are counted down to −12 eV, or −17 for Cs 5p. A shell may have gaps between its marks, so its centre is a mean and needn't be a level. Weight in a distant band can pull a mark far out, and the centre too.", "Densities of states are of both spins, and are converged to about 5%, except beside narrow peaks and in dips. Those at the Fermi level are averaged over about 0.1 eV, so beside a steep edge they take in its tail.", "The empty d shell of Cs isn't projected on, though those of Ca, Sr and Ba are. So the other atoms' figures take in part of that weight, and can read up to about a fifth higher than they would beside one of those three.", "These states are calculated without spin–orbit coupling, which would split Cs 5p and Pt 5d.", "The remaining notes are on the crystal's structure and ground state.", "r²SCAN+rVV10 can give a metal moments that are too large, or that the real one lacks, and can choose the wrong order."], "caution": "Some of these results are doubtful; see the notes after them.", "values": {"filled_shells": {"Cs 5p": {"electrons_per_atom": 6.0, "centre_eV": -10.85, "lower_mark_eV": -11.1, "upper_mark_eV": -10.5}, "Pt 5d": {"electrons_per_atom": 8.8, "centre_eV": -5.44, "lower_mark_eV": -7.8, "upper_mark_eV": -4.5}, "H 1s": {"electrons_per_atom": 1.3, "centre_eV": -5.13, "lower_mark_eV": -8.5, "upper_mark_eV": -3.9}}, "states_at_the_fermi_level_per_eV_per_atom": 0.4, "mean_states_per_eV_per_atom_in_ranges_from_the_fermi_level": {"−1.5 to 0 eV": 0.12, "−0.3 to 0 eV": 0.35, "0 to 0.3 eV": 0.24, "0 to 1.5 eV": 0.38}, "shares_at_the_fermi_level_percent": {"H 1s": 12, "Pt 5d": 4, "the rest": 84}, "states_at_the_fermi_level_per_eV_per_atom_of_its_element": {"Pt 5d": 0.16, "H 1s": 0.088}}, "structure": {"cell": {"a": 8.827}, "sites": [["Cs", "8c", 0.25, 0.25, 0.25], ["Pt", "2a", 0, 0, 0], ["H", "12e", 0.1871, 0, 0]], "relaxed_in": "r²SCAN+rVV10", "starting_structure": "a calculated one, made by putting other elements into a structure from the Materials Project or the Crystallography Open Database and relaxing it with the learned potential PET-OMat"}, "ground_state": {"method": "r²SCAN+rVV10", "program": "our DFT code", "energy_above_hull_meV_per_atom": 73, "magnetic_order": "ferromagnetic"}, "notes_on_the_results": {"notes": ["Within 1.5 eV of the Fermi level the density of states, per eV and atom and averaged over about 0.1 eV, is highest (0.91) at the upper end of that range. Within 1.5 eV of the Fermi level it is lowest (0.009) at the lower end of that range.", "The rest of the states lies in shells that aren't named, such as most elements' outer s, or in no orbital, as between the atoms. At the Fermi level it is so large that the named shells are a poor description. Most metals' empty p shells aren't projected on, so their neighbours' counts and shares take in part of that weight."]}, "run_times": {"this_property": ["Our DFT code, r²SCAN+rVV10 single point with density of states, 3 runs (11 atoms, 11×11×11 k-mesh for the density of states, spin-polarised): from 37 s (6×6×6 k-mesh) to 70 s (9×9×9 k-mesh) on 16 vCPUs (Intel Xeon), summing to 2.6 min."]}}